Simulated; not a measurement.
{"formula": "LiY2AgTe4", "space_group": "P2/m", "property": "band gap", "method": {"name": "HSE06, without phonons or spin–orbit coupling, but for the values that name the coupling", "program": "dft", "known_error": "In our tests on 80 compounds of Cu or Ag, HSE06 missed the measured gap by 0.35 eV on average, and was usually too narrow."}, "notes": ["The change that spin–orbit coupling makes to the gap is from HSE06 made self-consistent with it.", "Coordinates of k are in the reciprocal axes of the conventional cell."], "values": {"band_gap_eV": 1.55, "gap_type": "indirect", "valence_top_at": "zone-boundary point k = (0.5, 0, 0)", "conduction_bottom_at": "zone-boundary point k = (0.5, 0.5, −0.5)", "least_direct_gap_eV": 1.74, "least_direct_gap_at": "Γ", "band_gap_with_spin_orbit_eV": 1.28, "least_direct_gap_with_spin_orbit_eV": 1.45}, "structure": {"cell": {"a": 7.449, "b": 4.347, "c": 7.527, "beta": 109.89}, "sites": [["Li", "1a", 0, 0, 0], ["Ag", "1f", 0, 0.5, 0.5], ["Y", "1e", 0.5, 0.5, 0], ["Y", "1g", 0.5, 0, 0.5], ["Te", "2m", 0.245, 0, 0.7485], ["Te", "2n", 0.2458, 0.5, 0.2468]], "relaxed_in": "r²SCAN+rVV10", "starting_structure": "a calculated one from the Alexandria database"}, "ground_state": {"method": "r²SCAN+rVV10", "program": "dft", "energy_above_hull_meV_per_atom": 33, "band_gap_eV": 1.15, "band_gap_with_spin_orbit_eV": 0.93, "magnetic_order": "none"}, "run_times": {"this_property": ["HSE06 single point with band energies (8 atoms, 72 k-points, bands at 7 k-points): 23 s on 16 vCPUs (Intel Xeon).", "HSE06 single point (8 atoms, 16 k-points): 6 s on 16 vCPUs (Intel Xeon).", "HSE06+SOC single point (8 atoms, 16 k-points): 97 s on 16 vCPUs (Intel Xeon).", "Together these used 34 vCPU-minutes."]}}